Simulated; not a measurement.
{"title": "HCl splitting its H–Cl bond, from starts over Ga and AsH, on GaAs(110), with one OH on each top Ga and one H on each top As", "sort": "an etchant's dissociation", "process": "chemical etching, by neutral molecules or atoms in a vacuum, with no ions, light or solvent", "equation": "*AsH + HCl(g) → Cl (on 1 Ga) + *AsH–H", "notation": "A star marks an atom that is bound to the rest of the solid, a dot a dangling bond, and (g) one molecule or atom in the gas.", "surface": "GaAs(110), with one OH on each top Ga and one H on each top As.", "molecules": ["HCl, hydrogen chloride"], "series": [{"series": "A molecule parts over two of the surface's atoms (the proton's relay: none; the surface: GaAs(110), with one OH on each top Ga and one H on each top As; the atoms to which its halves are drawn: Ga and AsH)", "what_changes": "the etchant", "here": "HCl"}, {"series": "A molecule parts over two of the surface's atoms (the etchant: HCl; the surface: GaAs(110), with one OH on each top Ga and one H on each top As; the atoms to which its halves are drawn: Ga and AsH)", "what_changes": "the proton's relay", "here": "none"}, {"series": "A molecule parts over two of the surface's atoms (the etchant: HCl; the proton's relay: none; the atoms to which its halves are drawn: a cation and AsH)", "what_changes": "the surface and its site", "here": "GaAs(110), with one OH on each top Ga and one H on each top As; Ga and AsH"}], "method": {"slab": "The slab was cut from the bulk crystal, with 5 atomic layers and the same ending on its back. That and the lowest 2 atomic layers are held. The best arrangements from annealing with the learned potential PET-MAD-S were at most 0.01 eV lower in DFT. For this record DFT relaxed all but the 42 held atoms of the slab's 96 (Ga₃₀As₃₀H₂₄O₁₂), in a periodic cell of 11.98 by 11.30 Å at 90° (1.35 nm²) that is 25 Å high.", "dft": "Plane-wave PAW DFT, with a cutoff of 540 eV (around which the plane waves fade out), a 2×2 mesh of k-points shifted from Γ by 0.5 and 0.5 of a step, Gaussian smearing of 0.01 eV and a dipole correction. Each gas is one molecule in a box, at the same cutoff. Structures were converged on r²SCAN+rVV10's own forces, to 0.03 eV/Å unless a doubt says otherwise, by our optimiser, in which a learned potential only chooses the next point. Each energy is then a single point with a search for lower electronic states, magnetic ones included. The values in HSE06-D3(BJ), rev-vdW-DF2, RPBE and ωB97M-V are such single points on r²SCAN+rVV10's structures, and not those methods' own minima or saddles. RPBE has no dispersion term, so can put a state that dispersion binds, as it does a large adsorbed molecule, far too high.", "search": "Paths were searched with the potential PET-MAD (PET-MAD-S 1.6, learned from r²SCAN without spin), with D3(BJ) added. From 3 choices of reacting atoms it relaxed 240 poses with the bonds half made, tried to climb from 30 of them to saddles, and drove the bonds from 78 other starts, and found 0 paths. A path, or another reaction altogether, may exist. Beside those counts, a second search from 31 new starts, with another learned potential, offered DFT no further path.", "zero_point_terms": "They are harmonic, from the vibrations of 12 atoms at and around the reacting bonds, with all the others held."}, "known_errors": ["This sort of step hasn't been checked against measurements. Where 17 saddles from the same search were set against experiments, mostly for small molecules on silicon and metals, r²SCAN+rVV10's energy from the gas was off by 0.38 eV on average (70% of their mean size), and too low in 16.", "In a random 44 steps with a whole barrier, a harder search from another seed moved that by a mean 0.04 eV (3%), and lowered no highest saddle by over 0.05 eV, but in two it found only a barrier 0.3 or 0.5 eV (5 or 48%) higher. Of eight with a partial or stray path, it lowered one by 1.05 eV (75% of those barriers' mean). Of 11 with no barrier, it gave a saddle in one. ", "Energies are electronic ones, extrapolated to no smearing, with no zero-point, thermal or entropy terms and no spin–orbit coupling. They hold for this slab and coverage, and the slab's size wasn't varied for this case."], "reacting_bonds": {"mechanism_searched": "The molecule's Cl is drawn towards Ga, but may end elsewhere. Its H goes to AsH.", "where_the_product's_search_began": "over two bonded atoms", "bonds_to_form": ["As59–H98"], "bonds_to_break": ["Cl97–H98"], "pairs_that_the_search_drew_together": ["Ga49–Cl97"]}, "outcome": "No path for this step was found, so the barrier is unknown. The search ended thus: “The search with the potential found no path.” The product is the lowest that a separate search with the potential found, relaxed by DFT. That was the first search's, and a lower one was then found. The lowest product found is another form of Cl (on 1 Ga) + *AsH–H.", "values": [{"quantity": "barrier", "definition": "No path was found.", "eV": null}, {"quantity": "reaction energy", "definition": "The energy of the surface after the step less that of the reactants apart. It's negative where the step releases energy.", "eV": {"r²SCAN+rVV10": -0.19, "HSE06-D3(BJ)": -0.05, "rev-vdW-DF2": 0.0, "RPBE": 0.8, "ωB97M-V": -0.14}, "agreement": "The slab's 4 methods with dispersion span 0.19 eV, or 100% of r²SCAN+rVV10's value. RPBE, without dispersion, has the opposite sign to r²SCAN+rVV10.", "zero_point_term_to_add_eV": {"r²SCAN+rVV10": 0.08}}, {"quantity": "reaction energy to the lowest product found", "definition": "The energy of the same bond's splitting, to the lowest product found, which another step's search on this surface had reached, and DFT relaxed again here. No path to that product was calculated. This case's series take this value. Its route or site: over two bonded atoms. In it Ga49 is bonded to O61, Cl97, As43 and As59; As55 is bonded to H73, H98, Ga40 and Ga51; Cl97 is bonded to Ga49; H98 is bonded to As55. The lowest product also has Ga51–O61 formed, and Ga49–As55 parted, which its energy includes.", "eV": {"r²SCAN+rVV10": -0.24, "HSE06-D3(BJ)": -0.11, "rev-vdW-DF2": -0.1, "RPBE": 0.68, "ωB97M-V": -0.17}, "agreement": "The slab's 4 methods with dispersion agree on the sign, and span 0.14 eV, or 58% of r²SCAN+rVV10's value. RPBE, without dispersion, has the opposite sign to r²SCAN+rVV10."}], "states": {"about": "All of these are r²SCAN+rVV10's, unless a key names another method. An atom's number is its place in the cell, and a bonded neighbour is any atom within about 1.3 times the sum of the covalent radii, which at a saddle can be a mere contact. Energies count from the surface before the step, with any arriving gas far away. Stiff vibrations are the harmonic ones above 1300 cm⁻¹, of the atoms around the reacting bonds alone. A slab's gap and edges are those of the whole thin slab at its k-points, surface states and underside included, so they aren't the material's own. Those points omit Γ, so they can overstate even the slab's gap, and serve only to compare states. Where a molecule has no bound empty level, its LUMO is a state of its box. The dipole is the whole cell's, and is positive where its positive end is on top.", "in_order": [{"state": "the surface before the step", "is": "a minimum", "stiff_vibrations_per_cm": [2223, 2225, 3814], "bonded_neighbours_Å": {"Ga49": "O61 1.81, As59 2.44, As55 2.44, As43 2.45", "As59": "H77 1.50, Ga49 2.44, Ga53 2.44, Ga38 2.45"}, "bader_charges_e": {"Ga49": 1.15, "As59": -0.32}, "gap_eV": {"r²SCAN+rVV10": 2.64, "HSE06-D3(BJ)": 3.11}, "band_edges_from_the_vacuum_eV": {"r²SCAN+rVV10": {"highest_filled": -5.56, "lowest_empty": -2.92}, "HSE06-D3(BJ)": {"highest_filled": -5.82, "lowest_empty": -2.71}}, "dipole_e_Å": 0.0}, {"state": "the arriving gas", "is": "a molecule of HCl", "lengths_Å": {"Cl97–H98": 1.28}, "stiff_vibrations_per_cm": [2974], "bonded_neighbours_Å": {"Cl97": "H98 1.28", "H98": "Cl97 1.28"}, "bader_charges_e": {"Cl97": -0.29, "H98": 0.29}, "homo_lumo_gap_eV": {"r²SCAN+rVV10": 7.77, "HSE06-D3(BJ)": 8.29}}, {"state": "the surface after the step", "is": "a minimum", "energy_eV": -0.19, "lengths_Å": {"As59–H98": 1.5, "Cl97–H98": 2.78, "Ga49–Cl97": 2.2}, "stiff_vibrations_per_cm": [2129, 2208, 2250, 3778], "bonded_neighbours_Å": {"Ga49": "O61 1.90, Cl97 2.20, As55 2.43, As43 2.44", "As59": "H98 1.50, H77 1.51, Ga38 2.45, Ga53 2.47", "Cl97": "Ga49 2.20", "H98": "As59 1.50"}, "bader_charges_e": {"Ga49": 1.25, "As59": 0.14, "Cl97": -0.64, "H98": -0.18, "sum over the atoms from the gas": -0.82}, "gap_eV": {"r²SCAN+rVV10": 2.56, "HSE06-D3(BJ)": 3.03}, "band_edges_from_the_vacuum_eV": {"r²SCAN+rVV10": {"highest_filled": -5.68, "lowest_empty": -3.12}, "HSE06-D3(BJ)": {"highest_filled": -5.95, "lowest_empty": -2.92}}, "dipole_e_Å": -0.11, "other_bonds_since_the_reactants": "Ga51–O61 formed, and Ga49–As59 parted"}]}, "structures": {"about": "Positions in Å of the reacting groups and the atoms that hold them, with the vacuum along +z. The minima and saddles are r²SCAN+rVV10's. The slab is periodic in its plane, so two bonded atoms may be printed a cell apart.", "the surface before the step": "Ga38 2.00 14.14 13.97; As43 3.99 9.90 14.00; Ga49 4.00 11.25 16.05; Ga53 0.01 11.25 16.04; As55 6.00 12.65 15.92; As59 2.00 12.65 15.92; O61 3.87 10.15 17.48; H77 2.03 13.56 17.12", "the surface after the step": "Ga38 1.94 14.20 13.91; As43 4.03 9.84 14.05; Ga49 4.62 10.83 16.20; Ga53 -0.10 11.30 16.04; As55 6.03 12.80 15.97; As59 1.62 13.06 16.06; O61 6.21 9.94 16.75; H77 1.01 14.15 16.91; Cl97 3.26 10.33 17.85; H98 2.93 12.87 16.76"}, "run_times": ["search for the step's paths with the learned potential PET-MAD and D3(BJ), 2 runs (98 atoms): 7,834 to 7,971 s each on 16 vCPUs (AMD EPYC, Intel Xeon).", "starts for a second search with the learned potential PET-MAD and D3(BJ), 2 runs (98 atoms): 335 to 408 s each on 8 vCPUs (AMD EPYC).", "searches for saddles and their ends with a learned potential, and not DFT, 2 runs (98 atoms): 162 to 175 s each on one shared H100.", "search for the lowest product with the learned potential PET-MAD and D3(BJ) (98 atoms): 403 s on 16 vCPUs (AMD EPYC).", "r²SCAN+rVV10 relaxation, with the learned potential PET-MAD choosing the steps, 3 runs (96 to 98 atoms): 107 to 177 s each on 16 vCPUs (AMD EPYC 9755, Intel Xeon, Intel Xeon 6975P-C).", "r²SCAN+rVV10 single point, with a search for lower electronic states, 3 runs (96 to 98 atoms): 139 to 303 s each on 16 vCPUs (AMD EPYC, AMD EPYC 9755).", "r²SCAN+rVV10 relaxation of a molecule in the DFT code, with the learned potential PET-MAD choosing the steps (2 atoms): 11 s on 8 vCPUs (AMD EPYC).", "r²SCAN+rVV10 single point of a molecule in the DFT code, with a search for lower electronic states (2 atoms): 15 s on 8 vCPUs (AMD EPYC).", "rev-vdW-DF2 single point, with a search for lower electronic states, 3 runs (96 to 98 atoms): 182 to 260 s each on 16 vCPUs (AMD EPYC 9755, Intel Xeon).", "RPBE single point, with a search for lower electronic states, 3 runs (96 to 98 atoms): 86 to 200 s each on 16 vCPUs (AMD EPYC, AMD EPYC 9755, Intel Xeon).", "HSE06-D3(BJ) single point, with a search for lower electronic states (98 atoms): 32 s on one H100.", "ωB97M-V single point, with a search for lower electronic states (98 atoms): 72 s on one H100.", "rev-vdW-DF2 single point of a molecule in the DFT code, with a search for lower electronic states (2 atoms): 12 s on 8 vCPUs (AMD EPYC).", "RPBE single point of a molecule in the DFT code, with a search for lower electronic states (2 atoms): 6 s on 8 vCPUs (AMD EPYC).", "HSE06-D3(BJ) single point of a molecule in the DFT code, with a search for lower electronic states (2 atoms): 14 s on 8 vCPUs (AMD EPYC).", "ωB97M-V single point of a molecule in the DFT code, with a search for lower electronic states (2 atoms): 33 s on 8 vCPUs (AMD EPYC).", "HSE06-D3(BJ) single point, with a search for lower electronic states, 2 runs (96 to 98 atoms): 1,434 to 2,547 s each on 16 vCPUs (Intel Xeon, Intel Xeon Platinum 8259CL).", "ωB97M-V single point, with a search for lower electronic states (96 atoms): 3,422 s on 16 vCPUs (AMD EPYC).", "a run of the DFT code that needed more memory (98 atoms): 1,945 s on 16 vCPUs (Intel Xeon).", "ωB97M-V single point, with a search for lower electronic states (98 atoms): 2,439 s on 32 vCPUs (AMD EPYC 9755).", "r²SCAN+rVV10 force constants by finite differences in the DFT code, 2 runs (96 to 98 atoms): 2,422 to 3,437 s each on 16 vCPUs (Intel Xeon).", "r²SCAN+rVV10 force constants by finite differences in the DFT code (2 atoms): 27 s on 8 vCPUs (AMD EPYC)."]}